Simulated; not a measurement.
{"formula": "Mg2RhPd", "space_group": "P4/mmm", "property": "optical response and colour of a metal", "method": {"name": "r²SCAN", "program": "dft", "known_error": "In our tests on 21 metals, its reflectance near 633 nm missed the measured one by 4 percentage points in the median, but by 19 to 28 in copper, TiN and AuAl₂, and in an earlier test by 38 in VN."}, "notes": ["The spectrum is that of independent particles, without local fields or spin–orbit coupling. The free electrons' damping isn't calculated, but taken as 0.1 eV. The transitions between bands are smeared by 0.1 eV, and their lifetimes, which would smooth peaks and dips, are left out.", "A reflectance is a flat surface's at normal incidence, and the colour is that of its mirror reflection in daylight. They and ε are means over polarisations. The film is free-standing and has that mean ε, and the sunlight is AM1.5G. The sphere is far smaller than the wavelength, and a value for a range is a mean over photon energy.", "The lowest plasmon is taken as the first energy at which ε₁ rises through zero with an ε₂ under 2, or under 5 if that zero is sharp. The strongest peak of energy loss can lie far higher. Over 8 eV ε₁ often grazes zero, so the plasmon can be many eV wide, and another zero could have counted. Its energy hasn't been tested against measurement."], "structure": {"cell": {"a": 4.381, "c": 3.149}, "sites": [["Mg", "2e", 0, 0.5, 0.5], ["Rh", "1a", 0, 0, 0], ["Pd", "1c", 0.5, 0.5, 0]], "relaxed_in": "r²SCAN", "starting_structure": "a calculated one from the Open Quantum Materials Database"}, "values": {"unscreened_plasma_energy_of_free_electrons_eV": 5.52, "least_unscreened_plasma_energy_over_polarisations_eV": 5.39, "polarisation_of_plasmon_and_onset": "none, as they are those of the mean ε", "lowest_plasmon_eV": 14.89, "interband_onset_eV": null, "reflectance_percent": {"450 nm": 53, "550 nm": 61, "633 nm": 63, "650 nm": 63}, "permittivity_at_633_nm": {"ε1": -7.6, "ε2": 18}, "interband_ε2": {"0.5 eV": 24, "0.75 eV": 21, "1 eV": 23, "1.25 eV": 27, "1.5 eV": 27, "2 eV": 18, "3 eV": 9.2, "5 eV": 5.0}, "plasmonic_quality_−ε1/ε2_at_633_nm": 0.41, "colour_CIELAB": {"L*": 82, "a*": -1, "b*": 6, "C*": 7}, "sunlight_absorbed_by_an_opaque_piece_percent": 37, "daylight_through_a_10_nm_film_percent": 27, "width_of_hyperbolic_range_eV": 0.0, "absorption_of_a_small_sphere_in_water_um2_per_um3": {"400 to 700 nm": 21, "700 to 1350 nm": 5.3}, "mean_interband_ε2_from_800_to_2500_nm": 24}, "ground_state": {"method": "r²SCAN", "program": "dft", "energy_above_hull_meV_per_atom": 0, "magnetic_order": "none"}, "notes_on_the_results": {"notes": ["The free electrons' plasma energy is 5.52 eV (5.6 across c and 5.4 along c). The mean ε₁ first rises through zero at 6.80 eV, but with an ε₂ of 2.0 that is too damped to count as a plasmon. With such a loss a zero counts only if its width is under a fifth of its energy, and this one's width is 2.45 eV. The lowest zero that is sharp, or has little loss, is the plasmon at 14.89 eV. By axis, the lowest plasmons are: none under 8 eV (a zero at 6.76 eV is too damped) across c and 6.92 eV (a zero at 4.26 eV is too damped) along c.", "Up to 8 eV, the mean ε₂ of the transitions between bands has a local peak of 27 at 1.4 eV. It is already over 1 at 0.3 eV, the lowest energy that is looked at, so no onset is given. A clear window, in which it stays under 1 just above the plasmon, is looked for only where the plasmon lies under 5 eV.", "At 633 nm, depending on the polarisation, it reflects 65% across c and 59% along c, a contrast of 6 points.", "The absorption of a small sphere of it in water has no strong, clear peak between 0.5 and 5 eV, but rises to 98 μm² per μm³ by 5 eV. The sphere's plasmon needs ε₁ near −3.5 and a small ε₂.", "From 6.76 eV to 6.91 eV, ε₁ is negative for one polarisation and positive for another, and that is the widest of several such stretches. But to count as hyperbolic it has to be larger in size than ε₂ in both, and no such range is 0.05 eV wide. Within that stretch it comes nearest at 6.83 eV, where ε is 0.13 + 2.0i across c and −0.14 + 2.0i along c."]}, "run_times": {"this_property": ["r²SCAN single point with independent-particle optics (4 atoms, 980 k-points, 490-point k-mesh for the optics, 58 bands, k·p interpolation between the k-points): 29 s on 4 vCPUs (AMD EPYC)."]}}